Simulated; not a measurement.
{"material": "amorphous P₀.₈Y₀.₂O₂.₃ on GaN", "family": "amorphous insulators on GaN and silicon carbide", "design": {"channel": "GaN", "host": "P", "guest": "Y", "share": 0.2, "nitrogen": 0}, "what": "one cell of amorphous P₀.₈Y₀.₂O₂.₃", "formula": "Y7O78P27", "method": "Quenched from the melt with the learned potential PET-MAD, which also gave the vibrations, and relaxed with its cell in r²SCAN (our DFT code). The gap with vibrations is from one snapshot, so its difference from the gap at rest is noisy. A gap is at Γ. It passes over one filled level for every 20 anions, and up to as many empty ones that are spread over fewer than ten atoms. The optical permittivity is from r²SCAN in VASP.", "check_against_measurements": {"summary": "Barriers for holes were compared with 18 photoemission values from three groups, mostly of simple oxides on GaN. A change of insulator within one group's values was 0.63 eV off, against 1.03 eV for predicting no change, but among the metal oxides alone it was hardly better than predicting no change. Barriers for electrons failed the same check (1.6 eV off, no better than no change), and oxynitrides, the interface's own dipole and the other properties are unchecked.", "properties": {"barrier for holes": {"bar": "missed, with an error in a change of 0.63 eV, where 0.5 was allowed and predicting no change gives 1.03", "least_change_taken_as_resolved": "0.65 eV"}}, "failed": {"barrier for electrons": "an error in a change of 1.63 eV, against a bar of 0.50 and 1.60 for predicting no change"}}, "known_limit": "Against 12 measured cases on GaN and SiC, ten of this method's conduction edges were within about 0.8 eV, as often high as low. MgO's was about 3 eV too low, and that of an oxide of Al and Ti 1.5 eV too high. So a change in the barrier for electrons between insulators was no better than predicting none.", "caveats": ["By our own rule, a cell is partly crystallised if its cations' strongest Bragg peak is over half a perfect crystal's. Glassy ones have 0.15 to 0.4 of it, and some lie between.", "The hybrid's gaps of these glasses can miss those of real films by about 2 eV either way. Silica's is 9.9 eV against a measured 8.9 (Afanas'ev and Stesmans, 2000), and MgO's barriers on GaN are 2.3 eV for holes and 0.1 for electrons, against a measured 1.2 and 2.8 (Supardan and colleagues, 2019)."], "quench_ps": 14.1, "partly_crystallised": false, "density_g_cm3": 2.301, "optical_permittivity_zz": 2.112, "gap_ev": {"r2scan": 5.797, "hse06": 6.871, "dielectric_dependent_pbe0": 9.936, "dielectric_dependent_pbe0_with_vibrations": 9.259}, "cations": {"P": {"anions_around": 4.0, "median_bond_angstrom": 1.554}, "Y": {"anions_around": 6.429, "median_bond_angstrom": 2.269}}, "largest_force_left_ev_angstrom": 0.046, "structure_from_learned_potential": {"lattice_angstrom": [[12.513, 0.0, 0.0], [0.0, 12.513, 0.0], [0.0, 0.0, 12.513]], "sites_fractional": [["O", 0.0699, 0.178, 0.206], ["O", 0.5962, 0.1905, 0.3548], ["O", 0.4802, 0.1702, 0.1983], ["O", 0.3328, 0.4591, 0.7698], ["P", 0.2905, 0.5769, 0.724], ["P", 0.8262, 0.0779, 0.3355], ["P", 0.5004, 0.891, 0.3108], ["P", 0.3399, 0.6657, 0.151], ["O", 0.465, 0.65, 0.138], ["O", 0.4217, 0.8243, 0.3655], ["O", 0.8095, 0.8285, 0.3686], ["P", 0.3687, 0.2425, 0.483], ["O", 0.2558, 0.2842, 0.4519], ["O", 0.0328, 0.6856, 0.701], ["O", 0.1039, 0.2216, 0.6382], ["O", 0.055, 0.8155, 0.8544], ["P", 0.6424, 0.5557, 0.5373], ["O", 0.2253, 0.9106, 0.9565], ["O", 0.9828, 0.0611, 0.5888], ["P", 0.6586, 0.191, 0.4682], ["O", 0.9816, 0.497, 0.728], ["P", 0.0289, 0.6888, 0.1845], ["O", 0.2261, 0.0816, 0.7052], ["P", 0.7561, 0.7765, 0.8305], ["O", 0.3294, 0.796, 0.1515], ["O", 0.7551, 0.8922, 0.8387], ["P", 0.5345, 0.5613, 0.2054], ["O", 0.6481, 0.5915, 0.1761], ["O", 0.3023, 0.6274, 0.2564], ["O", 0.503, 0.4535, 0.158], ["O", 0.206, 0.6973, 0.4507], ["O", 0.8777, 0.5421, 0.0483], ["O", 0.8686, 0.4091, 0.4795], ["P", 0.2662, 0.0552, 0.5863], ["O", 0.1297, 0.3776, 0.3286], ["O", 0.843, 0.7145, 0.5779], ["O", 0.2864, 0.6312, 0.0502], ["O", 0.9146, 0.015, 0.3828], ["O", 0.0848, 0.708, 0.2932], ["P", 0.2593, 0.0167, 0.9993], ["Y", 0.9055, 0.5512, 0.5778], ["Y", 0.3885, 0.3252, 0.1271], ["O", 0.9456, 0.3845, 0.1605], ["O", 0.0216, 0.2133, 0.4579], ["O", 0.5989, 0.1459, 0.5558], ["O", 0.0389, 0.8084, 0.4594], ["O", 0.1829, 0.3891, 0.8873], ["O", 0.9121, 0.7137, 0.1855], ["Y", 0.1875, 0.738, 0.9452], ["O", 0.269, 0.4815, 0.4346], ["Y", 0.9725, 0.2945, 0.3064], ["P", 0.0568, 0.1423, 0.5456], ["O", 0.3411, 0.9851, 0.1], ["O", 0.313, 0.9509, 0.5729], ["O", 0.3082, 0.1008, 0.935], ["O", 0.1554, 0.0619, 0.0653], ["O", 0.0219, 0.6082, 0.4599], ["Y", 0.7658, 0.6795, 0.0883], ["P", 0.7307, 0.7573, 0.6006], ["O", 0.3457, 0.6008, 0.6234], ["O", 0.4997, 0.0156, 0.3396], ["P", 0.4069, 0.8782, 0.0949], ["O", 0.1004, 0.1762, 0.8378], ["P", 0.4921, 0.1375, 0.3107], ["O", 0.2906, 0.6551, 0.8134], ["O", 0.3297, 0.3658, 0.2839], ["O", 0.0914, 0.7392, 0.0963], ["Y", 0.3678, 0.6221, 0.4342], ["O", 0.1157, 0.2591, 0.0292], ["O", 0.6917, 0.3119, 0.4802], ["O", 0.2364, 0.4125, 0.0809], ["P", 0.2965, 0.3609, 0.8365], ["P", 0.981, 0.7877, 0.7662], ["O", 0.7179, 0.7059, 0.9206], ["O", 0.5056, 0.5781, 0.3208], ["P", 0.1656, 0.1865, 0.7436], ["O", 0.9569, 0.8711, 0.6866], ["O", 0.3948, 0.1686, 0.3804], ["O", 0.0864, 0.5998, 0.8756], ["P", 0.0894, 0.7041, 0.4245], ["P", 0.7643, 0.3989, 0.4175], ["O", 0.6525, 0.6863, 0.5295], ["P", 0.1539, 0.1743, 0.1228], ["P", 0.15, 0.3767, 0.0094], ["P", 0.9673, 0.4838, 0.0999], ["O", 0.3739, 0.3287, 0.919], ["O", 0.1693, 0.5415, 0.6982], ["O", 0.7265, 0.8726, 0.5732], ["O", 0.0392, 0.5596, 0.1711], ["P", 0.2433, 0.3868, 0.366], ["O", 0.1671, 0.0819, 0.5122], ["O", 0.527, 0.536, 0.536], ["P", 0.065, 0.5763, 0.7617], ["O", 0.0479, 0.4461, 0.0062], ["O", 0.4534, 0.8461, 0.994], ["O", 0.8774, 0.7298, 0.8106], ["O", 0.7265, 0.8292, 0.1783], ["P", 0.7338, 0.8712, 0.2891], ["O", 0.2615, 0.2746, 0.7501], ["O", 0.8522, 0.1656, 0.2612], ["O", 0.7633, 0.1274, 0.4386], ["O", 0.6968, 0.5061, 0.4264], ["O", 0.345, 0.1542, 0.5699], ["O", 0.6983, 0.7322, 0.7206], ["O", 0.7398, 0.0004, 0.2819], ["Y", 0.9066, 0.8988, 0.5189], ["O", 0.7856, 0.3659, 0.3065], ["O", 0.2661, 0.2011, 0.1512], ["O", 0.4521, 0.3172, 0.5109], ["O", 0.6158, 0.8575, 0.3411], ["O", 0.7243, 0.5223, 0.6189], ["O", 0.4966, 0.8971, 0.1856]]}, "structure_after_r2scan": {"lattice_angstrom": [[12.613, 0.031, -0.005], [0.031, 12.43, 0.043], [-0.005, 0.043, 12.459]], "sites_fractional": [["O", 0.0684, 0.1647, 0.2031], ["O", 0.5939, 0.2003, 0.349], ["O", 0.4784, 0.1758, 0.192], ["O", 0.3273, 0.4515, 0.7708], ["P", 0.2847, 0.5702, 0.7261], ["P", 0.8203, 0.0821, 0.3334], ["P", 0.5047, 0.8945, 0.3073], ["P", 0.3454, 0.6682, 0.1527], ["O", 0.4694, 0.6516, 0.1428], ["O", 0.4233, 0.8324, 0.3618], ["O", 0.8117, 0.83, 0.3683], ["P", 0.365, 0.2454, 0.4736], ["O", 0.2518, 0.2809, 0.4381], ["O", 0.0319, 0.6843, 0.711], ["O", 0.11, 0.2179, 0.6377], ["O", 0.0593, 0.8176, 0.86], ["P", 0.6431, 0.5698, 0.5492], ["O", 0.2362, 0.9073, 0.9517], ["O", 0.9881, 0.0614, 0.5838], ["P", 0.6522, 0.1945, 0.4649], ["O", 0.9769, 0.4978, 0.7476], ["P", 0.0284, 0.6779, 0.1832], ["O", 0.2317, 0.0726, 0.6982], ["P", 0.7609, 0.7954, 0.8345], ["O", 0.3359, 0.7989, 0.145], ["O", 0.7639, 0.9119, 0.8401], ["P", 0.5345, 0.555, 0.2056], ["O", 0.6485, 0.5845, 0.1786], ["O", 0.3056, 0.6347, 0.2594], ["O", 0.5003, 0.4517, 0.1505], ["O", 0.2018, 0.6902, 0.4527], ["O", 0.8712, 0.5384, 0.0391], ["O", 0.8551, 0.405, 0.5297], ["P", 0.2711, 0.0555, 0.5773], ["O", 0.1267, 0.3752, 0.3129], ["O", 0.8438, 0.7242, 0.584], ["O", 0.2935, 0.6284, 0.0529], ["O", 0.9108, 0.0223, 0.381], ["O", 0.077, 0.682, 0.2969], ["P", 0.2652, 0.0152, 0.9943], ["Y", 0.9016, 0.5576, 0.5983], ["Y", 0.3836, 0.3264, 0.1182], ["O", 0.9333, 0.379, 0.1548], ["O", 0.0263, 0.219, 0.4569], ["O", 0.5898, 0.1455, 0.5487], ["O", 0.0366, 0.8035, 0.4516], ["O", 0.1757, 0.3778, 0.8823], ["O", 0.9129, 0.7066, 0.1807], ["Y", 0.1921, 0.7361, 0.9503], ["O", 0.2574, 0.4792, 0.4276], ["Y", 0.9744, 0.2874, 0.2984], ["P", 0.0617, 0.1437, 0.5424], ["O", 0.3512, 0.9873, 0.0916], ["O", 0.3227, 0.9543, 0.5567], ["O", 0.3067, 0.1028, 0.9283], ["O", 0.162, 0.0536, 0.0639], ["O", 0.0186, 0.6035, 0.4756], ["Y", 0.7637, 0.6763, 0.0895], ["P", 0.7335, 0.7719, 0.6043], ["O", 0.3357, 0.5909, 0.6224], ["O", 0.51, 0.0205, 0.3317], ["P", 0.4161, 0.8791, 0.0891], ["O", 0.1035, 0.1581, 0.8346], ["P", 0.4934, 0.1425, 0.3043], ["O", 0.2891, 0.6501, 0.8142], ["O", 0.3264, 0.3707, 0.2747], ["O", 0.097, 0.7346, 0.1033], ["Y", 0.3647, 0.6124, 0.4356], ["O", 0.1114, 0.2486, 0.0265], ["O", 0.684, 0.3152, 0.4817], ["O", 0.2235, 0.4094, 0.0761], ["P", 0.2915, 0.3525, 0.8375], ["P", 0.986, 0.7932, 0.7706], ["O", 0.721, 0.7256, 0.9255], ["O", 0.5042, 0.5647, 0.3217], ["P", 0.1699, 0.1749, 0.7423], ["O", 0.9694, 0.8742, 0.6853], ["O", 0.3962, 0.1664, 0.3764], ["O", 0.0895, 0.5998, 0.8877], ["P", 0.0858, 0.6947, 0.4279], ["P", 0.7704, 0.4032, 0.4446], ["O", 0.6542, 0.7007, 0.5354], ["P", 0.1538, 0.1661, 0.1213], ["P", 0.1407, 0.368, 0.0046], ["P", 0.9586, 0.4762, 0.0906], ["O", 0.3666, 0.325, 0.9238], ["O", 0.163, 0.5363, 0.7073], ["O", 0.7338, 0.887, 0.5716], ["O", 0.0357, 0.5499, 0.1572], ["P", 0.2378, 0.386, 0.3548], ["O", 0.1698, 0.0817, 0.506], ["O", 0.5288, 0.5501, 0.541], ["P", 0.0632, 0.5753, 0.7748], ["O", 0.0352, 0.4314, 0.9968], ["O", 0.4642, 0.8445, 0.9897], ["O", 0.8791, 0.7431, 0.8148], ["O", 0.7295, 0.8286, 0.1776], ["P", 0.7353, 0.8714, 0.2887], ["O", 0.2643, 0.2633, 0.7523], ["O", 0.8428, 0.1705, 0.2572], ["O", 0.7571, 0.1313, 0.4361], ["O", 0.7052, 0.514, 0.4446], ["O", 0.3425, 0.1608, 0.5655], ["O", 0.7008, 0.7525, 0.7255], ["O", 0.738, 0.0014, 0.28], ["Y", 0.9128, 0.9014, 0.5165], ["O", 0.8126, 0.3787, 0.3366], ["O", 0.2626, 0.1996, 0.1514], ["O", 0.4434, 0.3257, 0.4989], ["O", 0.6179, 0.8564, 0.3393], ["O", 0.7171, 0.5405, 0.6391], ["O", 0.5031, 0.8983, 0.1811]]}, "run_times": ["r²SCAN and HSE06 on the channel's crystal in our DFT code (4 atoms): 11 s on 16 vCPUs (Intel Xeon).", "melt, quench and vibrations of the glass with PET-MAD, 6 runs (112 atoms): 2,803 to 3,543 s each on 4 vCPUs (AMD EPYC).", "r²SCAN relaxation of the glass in our DFT code, 6 runs (112 atoms): 217 to 678 s each on 16 vCPUs (AMD EPYC).", "levels of the glass in our DFT code, once with HSE06 and twice with dielectric-dependent PBE0, 6 runs (112 atoms): 293 to 518 s each on 16 vCPUs (AMD EPYC, Intel Xeon).", "melt and quench of the insulator on the channel with PET-MAD, 10 runs (289 atoms): 969 to 1,765 s each on 16 vCPUs (AMD EPYC, Intel Xeon).", "r²SCAN relaxation of the stack in our DFT code, 10 runs (379 atoms): 657 to 1,881 s each on 16 vCPUs (Intel Xeon)."]}